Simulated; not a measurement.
{"material": "amorphous As₂₈Ge₂₁S₃₀Te₂₁", "family": "infrared chalcogenide glasses", "design": {"base": "As", "second": "Te", "second_percent": 21, "third": "S", "third_percent": 30, "fourth": "Ge", "fourth_percent": 21}, "nominal_atomic_percent": {"As": 28.0, "Ge": 21.0, "S": 30.0, "Te": 21.0}, "method": "One cell of this glass, which learned potentials quenched from the melt and DFT then relaxed. One cell's values scatter about the glass's. The melts were cooled under a load, which was chosen to bring six trial glasses near their measured densities. So fast a quench leaves more disorder than a real glass has, and the composition may really crystallise or unmix. VASP then calculated the cells in r²SCAN+rVV10 at one k-point, without spin. A cell counts as relaxed if no force is over 0.15 eV/Å. A learned potential proposes how the ions follow a strain or a field, and directions in which it slides are pinned. That can leave one cell's modulus a fifth too high. The moduli are Voigt's averages, an upper bound. Neighbours are counted within 0.4 Å of the sum of their covalent radii but not across four-membered rings, and their means are over the atoms. The mean bond length averages each kind of bond's median. The formation energy is from the elements' crystals and molecules, whose runs had their own cutoff and k-meshes, with no correction. The electrons' responses are plain r²SCAN's. The spectrum is of independent electrons on a finer mesh, with the empty bands raised by HSE06's shift. Tauc's line is fitted where α is 100,000 to 400,000 per cm. The index is at 1550 nm, from that spectrum alone. The index leaves out the defects' absorption, below the Tauc gap or under 0.25 eV in r²SCAN. A nearly gapless cell's index can be a fifth from the others'.", "check_against_measurements": {"summary": "Against measurements on chalcogenide films and glasses, this method's mean error, and its root-mean-square error in a change, were: density 3% low and 4% (32 cases, and 1 with no value); Young's modulus 14% low and 20% (32 cases); index 7% high and 11% (18 cases); dielectric constant κ 4% high and 24% (8 cases, and 2 with no value); Tauc gap 22% low and 29% (27 cases). Over amorphous materials of all sorts, they were 1% high and 2% for 50 bond lengths, and 1% high and 13% for 53 coordination numbers. Between like materials the Tauc gap did no better than predicting no change. There were too few cases to judge dielectric constant κ. No formation energy or thermal conductivity was compared.", "properties": {"density": {"bar": "met", "least_change_taken_as_resolved": "10%"}, "Young's modulus": {"bar": "missed, with an error in a change of 20%, against a bar of 13% and 44% for predicting no change", "least_change_taken_as_resolved": "22%"}, "refractive index": {"bar": "missed, with an error in a change of 11%, against a bar of 3.5% and 22% for predicting no change", "least_change_taken_as_resolved": "13%"}, "mean bond length": {"bar": "missed, with an error in a change of 2.7% among films, against a bar of 2% and 22% for predicting no change", "least_change_taken_as_resolved": "4%"}, "mean coordination number": {"bar": "missed, with an error in a change of 13% (15% among films), against a bar of 10% and 69% for predicting no change", "least_change_taken_as_resolved": "17%"}}, "failed": {"Tauc gap, between like materials": "an error in a change of 29%, against a bar of 9% and 24% for predicting no change"}}, "atoms_in_the_cell": {"As": 28, "Ge": 21, "S": 30, "Te": 21}, "density_g_per_cm3": 4.167, "youngs_modulus_gpa": 17.983, "mean_coordination": 2.74, "mean_bond_length_angstrom": 2.433, "formation_energy_ev_per_atom": -0.044, "static_dielectric_constant": 12.126, "refractive_index": 3.093, "tauc_gap_ev": 1.07, "bulk_modulus_gpa": 15.724, "shear_modulus_gpa": 6.867, "electronic_dielectric_constant": 8.637, "hse06_gap_between_levels_at_gamma_ev": 1.052, "failures": [], "structure_from_the_learned_potential": {"cubic_cell_side_angstrom": 14.284, "positions_angstrom": {"As": [[9.475, 12.158, 0.404], [6.218, 1.545, 13.795], [9.053, 7.591, 13.869], [2.748, 5.368, 8.772], [6.971, 7.217, 6.464], [13.432, 6.269, 9.286], [1.464, 5.71, 11.909], [5.389, 7.708, 9.458], [13.769, 6.424, 6.867], [5.426, 10.682, 0.449], [3.382, 4.066, 2.596], [3.809, 5.648, 11.004], [0.166, 14.062, 0.153], [5.627, 5.879, 4.807], [7.992, 9.167, 5.329], [0.757, 4.444, 9.883], [6.575, 2.571, 1.764], [4.753, 3.889, 6.271], [10.796, 7.984, 12.165], [5.644, 9.097, 7.408], [6.557, 11.643, 3.655], [12.44, 4.38, 6.351], [2.683, 0.556, 5.956], [11.863, 11.464, 14.245], [6.741, 5.022, 1.269], [12.511, 13.294, 1.461], [2.032, 10.816, 13.61], [1.68, 8.271, 13.357]], "Ge": [[13.731, 12.086, 9.0], [1.704, 5.288, 1.11], [13.703, 13.052, 5.26], [10.723, 3.383, 3.645], [2.21, 7.75, 8.727], [9.075, 3.748, 9.985], [12.86, 6.806, 0.407], [8.969, 4.066, 6.377], [3.33, 8.682, 6.679], [2.828, 1.732, 1.937], [8.006, 12.812, 6.559], [1.647, 12.568, 6.433], [7.339, 0.429, 9.363], [11.0, 11.045, 6.535], [8.821, 12.585, 11.723], [5.037, 0.531, 6.755], [12.224, 12.643, 12.128], [8.538, 5.193, 13.82], [5.797, 3.64, 12.617], [11.546, 7.63, 7.519], [13.908, 1.27, 7.557]], "S": [[4.275, 3.439, 11.036], [10.654, 12.327, 10.544], [3.536, 8.764, 10.23], [12.745, 10.403, 7.769], [7.505, 4.913, 11.766], [9.972, 2.274, 5.564], [13.897, 5.586, 1.953], [13.845, 11.436, 11.125], [2.671, 7.334, 0.887], [1.44, 4.107, 13.476], [0.248, 8.193, 9.711], [10.675, 5.298, 7.429], [13.892, 8.723, 14.125], [5.248, 1.073, 8.92], [1.618, 11.956, 8.575], [8.546, 10.815, 13.093], [8.338, 1.681, 10.854], [8.654, 0.393, 7.565], [11.431, 12.934, 5.497], [5.984, 2.169, 5.44], [12.662, 14.004, 8.658], [9.24, 14.009, 13.384], [7.052, 12.715, 10.401], [5.782, 12.665, 6.669], [9.1, 11.21, 7.724], [7.589, 3.88, 8.118], [13.797, 1.032, 5.29], [5.031, 5.133, 14.1], [12.561, 2.971, 8.13], [8.448, 12.717, 4.338]], "Te": [[10.692, 7.634, 1.582], [6.491, 12.901, 1.357], [10.69, 8.809, 5.106], [1.933, 1.638, 8.522], [9.102, 1.878, 1.862], [3.643, 14.095, 3.463], [8.901, 5.364, 4.136], [4.338, 11.319, 12.429], [9.254, 7.854, 10.042], [3.086, 10.937, 1.667], [12.132, 5.649, 12.435], [10.456, 3.484, 14.128], [0.235, 1.837, 1.732], [13.055, 0.802, 12.471], [3.377, 7.189, 4.597], [7.411, 9.211, 2.801], [2.39, 3.61, 4.992], [2.573, 10.592, 5.079], [3.665, 0.988, 13.852], [6.897, 8.905, 11.218], [14.03, 11.798, 2.992]]}}, "structure_relaxed_by_dft": {"cubic_cell_side_angstrom": 14.252, "positions_angstrom": {"As": [[9.285, 12.153, 0.494], [6.149, 1.562, 13.774], [9.046, 7.572, 13.665], [2.667, 5.246, 8.703], [7.153, 7.185, 6.308], [13.432, 6.465, 9.25], [1.465, 5.78, 11.898], [5.555, 7.522, 9.348], [13.81, 6.374, 6.825], [5.355, 10.747, 0.341], [3.368, 4.109, 2.539], [3.781, 5.593, 10.893], [0.053, 13.971, 0.266], [5.76, 5.821, 4.692], [8.045, 9.191, 5.122], [0.642, 4.529, 9.921], [6.624, 2.631, 1.729], [4.736, 3.955, 6.222], [10.908, 7.905, 12.042], [5.828, 8.982, 7.343], [6.518, 11.68, 3.613], [12.476, 4.271, 6.415], [2.62, 0.674, 6.113], [11.666, 11.334, 0.064], [6.853, 5.088, 1.194], [12.369, 13.166, 1.567], [1.806, 10.912, 13.856], [1.533, 8.404, 13.302]], "Ge": [[13.658, 11.983, 9.102], [1.698, 5.317, 1.053], [13.705, 13.05, 5.357], [10.773, 3.28, 3.577], [2.363, 7.691, 8.587], [9.097, 3.76, 9.951], [12.807, 6.651, 0.376], [9.01, 4.001, 6.307], [3.504, 8.626, 6.544], [2.723, 1.757, 2.022], [7.947, 12.817, 6.529], [1.667, 12.596, 6.569], [7.373, 0.459, 9.351], [10.958, 11.078, 6.556], [8.689, 12.519, 11.731], [5.005, 0.612, 6.78], [12.091, 12.483, 12.197], [8.561, 5.163, 13.63], [5.697, 3.665, 12.619], [11.586, 7.574, 7.358], [13.868, 1.198, 7.758]], "S": [[4.124, 3.376, 11.099], [10.543, 12.106, 10.602], [3.756, 8.668, 10.102], [12.663, 10.349, 7.798], [7.429, 4.853, 11.639], [10.096, 2.23, 5.553], [13.874, 5.511, 1.963], [13.729, 11.257, 11.216], [2.576, 7.385, 0.809], [1.459, 4.115, 13.406], [0.43, 8.318, 9.539], [10.694, 5.248, 7.397], [13.699, 8.652, 14.162], [5.333, 1.242, 8.91], [1.572, 11.825, 8.671], [8.295, 10.818, 13.157], [8.511, 1.637, 10.811], [8.7, 0.376, 7.557], [11.428, 12.998, 5.588], [5.927, 2.204, 5.371], [12.553, 13.884, 8.76], [9.124, 13.971, 13.359], [6.942, 12.744, 10.384], [5.73, 12.7, 6.697], [8.989, 11.13, 7.643], [7.626, 3.862, 8.055], [13.787, 1.073, 5.462], [5.086, 5.272, 14.065], [12.504, 2.928, 8.249], [8.39, 12.792, 4.307]], "Te": [[10.591, 7.429, 1.506], [6.332, 13.003, 1.375], [10.726, 8.963, 4.932], [1.867, 1.423, 8.87], [9.123, 1.824, 1.773], [3.461, 14.112, 3.598], [9.01, 5.296, 4.051], [3.992, 11.448, 12.462], [9.459, 7.915, 9.847], [3.158, 10.666, 1.79], [12.123, 5.519, 12.319], [10.459, 3.419, 13.969], [0.119, 1.85, 1.76], [12.92, 0.681, 12.498], [3.788, 7.409, 4.266], [7.447, 9.337, 2.586], [2.382, 3.849, 4.947], [2.546, 10.611, 5.16], [3.6, 0.922, 13.935], [7.08, 8.809, 11.029], [13.988, 11.75, 3.083]]}}, "run_times": ["melt and quench on a learned NEP in LAMMPS, and an anneal on PET-MAD-S 1.6, 6 runs (100 atoms): 1,400 to 1,686 s each on 4 vCPUs (AMD EPYC).", "r²SCAN+rVV10 relaxation in VASP, 6 runs (100 atoms): 426 to 1,260 s each on 16 vCPUs (AMD EPYC, Intel Xeon).", "r²SCAN response to a field in VASP, 3 runs (100 atoms): 1,641 to 4,831 s each on 16 vCPUs (AMD EPYC).", "r²SCAN+rVV10 force constants in VASP, 3 runs (100 atoms): 447 to 631 s each on 16 vCPUs (AMD EPYC, Intel Xeon).", "r²SCAN+rVV10 elastic constants in VASP, 6 runs (100 atoms): 766 to 1,304 s each on 16 vCPUs (AMD EPYC).", "HSE06 levels in VASP, 4 runs (100 atoms): 209 to 216 s each on 16 vCPUs (AMD EPYC).", "r²SCAN optical spectrum in VASP, 4 runs (100 atoms): 607 to 945 s each on 16 vCPUs (AMD EPYC).", "r²SCAN response to a field in VASP, with no result: 58 s on 16 vCPUs (Intel Xeon)."]}